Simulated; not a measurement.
{"material": "amorphous SiO₂/largely crystalline HfO₂ with an oxide layer of 50% In and 50% Li, at 3.6×10¹⁴ cations/cm²", "family": "thinner and thicker dipole layers between amorphous silica and largely crystalline hafnia", "design": {"dopant": "Li", "codopant": "In", "share": 50, "cations": 4}, "added_cations_1e14_per_cm2": {"In": 1.81, "Li": 1.81}, "method": "Learned potentials made this structure. NEP89 quenched the two films, and PET-MAD relaxed them, and then, with every mass set to 25 u, melted the middle of the stack at 5000 K, held it at 3200 K for 4.5 ps, cooled it to 1400 K in 9 ps and then to 100 K, and relaxed it. r²SCAN at 500 eV (PAW, Γ point, dipole correction) then relaxed it for up to 12 steps, towards 0.12 eV/Å. Atoms tagged 0 stayed where the potentials put them, and those tagged 2 moved as one body. The undoped stacks' and crystalline oxides' values were calculated beforehand in the DFT code, with the same PAW files. A threshold shift is the vacuum step of a blank, which is the same stack with a layer of HfO₂, less this stack's. The blank's layer has as many cations as this one. What HSE06 adds to the blank is taken from a blank with eight. No cell was tested for whether bonds still join the silica to the hafnia.", "check_against_measurements": "At this dose the method failed its check. With La, Al and Y, mean shifts from the blank were 0.165 V off, where predicting no shift gives 0.166, though the three came out in the measured order. From the stack with no layer, which wasn't the check's zero, they were 0.05 V off. The measured values were interpolated or scaled from other doses, and the other elements and quantities are unchecked at this one. No measured shift was compared for In. No measured shift was compared for Li.", "limits": "There is no silicon channel, gate metal or fixed charge, and the layer was put at the interface by hand. The potentials have no explicit long-range electrostatics. PET-MAD's energies favour large dipoles more than r²SCAN's do, so it probably exaggerates differences between layers. The slab's free faces can set its gap. The melt's height is fixed by an assumed volume for each oxide, which the added thickness mostly repeats.", "note": "This is one small glass. Its step scatters from glass to glass by 0.6 to 1.2 V, depending on the layer, so only the mean of many is a prediction. A state's shares are as the DFT code divides it among the atoms, and another division would give other shares.", "zero_of_the_shifts": "The blank only adds HfO₂ to HfO₂, which should shift nothing, yet its vacuum step lies 0.21 ± 0.05 V from that of the stack with no layer, for an unknown cause. So the zero of these shifts is unsure by about that much, and those from the blank were mostly more negative than the measured ones.", "threshold_shift_of_all_cells_V": {"mean": -0.477, "standard_error": 0.083, "cells": 128, "mean_from_the_stack_with_no_layer": -0.264}, "r2SCAN": {"vacuum_step_hafnia_less_silica_eV": -0.436, "slab_gap_eV": 2.302, "highest_filled_state_shares": {"O": 0.93, "Si": 0.04, "Hf": 0.0, "In": 0.0, "Li": 0.03}, "lowest_empty_state_shares": {"O": 0.54, "Si": 0.06, "Hf": 0.02, "In": 0.37, "Li": 0.0}, "threshold_shift_V": -0.812, "largest_force_left_eV_per_angstrom": 0.107, "dopants": {"In": {"effective_coordination_number": 4.04, "oxygen_bond_angstrom": 2.119, "share_of_its_oxygens_on_Si": 0.5, "share_of_its_oxygens_on_Hf": 0.5}, "Li": {"effective_coordination_number": 2.11, "oxygen_bond_angstrom": 1.818, "share_of_its_oxygens_on_Si": 0.25, "share_of_its_oxygens_on_Hf": 0.75}}, "Si_O_Si_bridges": 45, "oxygens_on_one_Si": 6, "O_O_bonds": 0}, "structure_from_the_learned_potentials": {"cell_angstrom": [10.5, 10.5, 27.0], "elements": "O O O O O O O O O O Si O O Si O Si O Si Si Si O O Si O Si Si O O O O O O O O O Si Si Si Si O O O O Si Si Si Si O O O O O O Si O Si Si Si O Si Si O O O Si O O O O O O O Hf O O Hf O O O Hf Hf O Hf O Hf Hf Hf Hf O Hf O O Hf O O O Hf Hf Hf O O O O O O O O O O O O Hf Hf O Hf Hf O O O Hf O O Hf O O O O O Hf O O O O O O Hf O O Hf O O O O Hf O O In Li In O Li O", "tags": "00000010100110011001011100111000000101111111001101010010101110101011111111121122221111221121212211222221111222121122121111112121212212212211222211111111", "positions_angstrom": [[5.554, 1.892, 6.018], [6.562, 4.452, 5.51], [10.26, 9.547, 7.456], [0.335, 1.472, 8.574], [4.855, 10.169, 7.383], [3.696, 0.195, 5.042], [9.77, 4.576, 12.339], [0.95, 10.071, 5.129], [1.858, 9.268, 12.285], [6.982, 8.707, 7.484], [5.445, 3.518, 6.312], [3.082, 7.219, 13.1], [4.279, 0.647, 11.295], [2.313, 3.588, 5.946], [0.058, 5.784, 7.721], [3.51, 7.301, 9.414], [1.762, 5.127, 12.001], [0.138, 5.9, 6.107], [1.889, 1.726, 8.178], [4.694, 7.557, 13.15], [4.656, 7.613, 8.288], [2.049, 7.087, 8.742], [1.661, 7.969, 13.239], [8.004, 3.749, 9.285], [2.177, 0.62, 5.502], [10.296, 10.442, 8.784], [7.197, 4.367, 12.148], [1.731, 1.26, 11.56], [8.783, 2.21, 11.598], [8.821, 9.131, 5.425], [3.919, 3.954, 5.854], [5.776, 3.847, 7.902], [0.394, 7.495, 5.757], [2.238, 0.575, 7.11], [6.264, 9.827, 5.242], [4.683, 9.606, 10.92], [7.304, 8.705, 5.87], [3.157, 1.742, 10.899], [0.938, 5.924, 9.033], [0.294, 7.131, 12.711], [8.939, 0.289, 9.725], [6.347, 5.663, 9.962], [3.49, 8.667, 10.306], [2.752, 4.721, 10.783], [7.601, 5.665, 5.952], [6.919, 4.729, 8.706], [8.696, 0.614, 11.357], [5.1, 8.925, 12.309], [7.612, 5.646, 7.575], [3.711, 5.964, 10.345], [9.173, 5.46, 5.506], [10.017, 10.317, 12.04], [2.057, 3.175, 7.493], [10.387, 9.056, 5.913], [0.848, 9.813, 9.865], [5.102, 0.3, 5.898], [6.772, 5.82, 11.529], [5.566, 8.991, 8.248], [1.723, 4.566, 9.519], [1.039, 10.295, 11.409], [8.517, 3.554, 12.594], [7.103, 7.134, 5.415], [5.517, 6.345, 12.457], [1.957, 2.213, 5.08], [0.252, 5.72, 11.83], [1.336, 4.87, 5.596], [5.819, 9.549, 9.758], [8.001, 6.88, 11.674], [3.471, 3.31, 11.18], [0.004, 6.261, 10.315], [2.967, 1.576, 9.323], [7.549, 10.336, 12.19], [4.756, 2.746, 16.318], [8.348, 1.623, 18.349], [10.071, 7.13, 16.36], [1.357, 7.15, 20.426], [5.089, 8.007, 14.61], [1.346, 1.656, 18.341], [8.356, 5.784, 21.901], [10.107, 4.485, 21.53], [4.859, 1.901, 20.429], [4.859, 5.782, 21.898], [10.107, 5.552, 17.773], [6.516, 3.787, 16.185], [1.347, 2.944, 16.699], [8.196, 7.993, 16.524], [6.605, 9.734, 21.528], [6.609, 4.488, 21.529], [6.62, 6.713, 16.388], [6.691, 0.257, 17.815], [6.605, 8.261, 20.136], [10.293, 4.203, 16.152], [1.356, 1.899, 20.43], [1.371, 4.352, 18.133], [1.355, 8.59, 21.951], [8.355, 0.532, 21.905], [4.846, 8.07, 16.662], [10.053, 0.458, 17.88], [10.105, 9.736, 21.529], [3.108, 3.011, 20.144], [10.107, 3.011, 20.142], [8.354, 8.591, 21.948], [4.86, 3.341, 21.955], [4.85, 9.594, 18.15], [3.216, 9.323, 16.272], [8.405, 4.34, 17.79], [4.844, 6.802, 18.3], [4.853, 0.532, 21.9], [10.107, 8.261, 20.139], [3.107, 8.262, 20.138], [10.2, 1.647, 16.283], [8.356, 7.149, 20.423], [3.155, 5.394, 17.834], [1.348, 6.868, 18.284], [4.856, 7.15, 20.424], [3.108, 4.485, 21.531], [3.085, 3.973, 16.176], [1.357, 5.78, 21.899], [7.383, 1.215, 16.11], [6.586, 5.283, 17.802], [6.491, 9.314, 16.358], [4.826, 4.257, 17.99], [1.514, 8.036, 16.558], [3.116, 6.781, 16.361], [8.358, 3.342, 21.955], [8.577, 9.57, 17.735], [10.104, 5.732, 19.943], [5.062, 1.261, 14.809], [8.357, 1.899, 20.43], [2.873, 1.481, 16.285], [1.356, 3.339, 21.958], [3.099, 0.483, 19.944], [8.364, 6.843, 18.294], [3.107, 5.734, 19.944], [10.102, 0.483, 19.945], [3.102, 0.179, 17.814], [4.856, 8.59, 21.952], [6.604, 0.484, 19.944], [8.471, 2.978, 16.144], [4.968, 1.593, 18.009], [1.354, 0.531, 21.903], [6.608, 5.734, 19.941], [6.609, 3.012, 20.141], [3.105, 9.737, 21.529], [8.475, 3.061, 14.112], [1.199, 8.501, 14.645], [6.699, 0.016, 14.5], [9.292, 2.675, 9.406], [8.651, 8.438, 12.7], [1.172, 9.662, 17.718], [3.467, 0.255, 14.922], [8.249, 8.943, 14.584]]}, "structure_after_r2SCAN": {"cell_angstrom": [10.5, 10.5, 27.0], "elements": "O O O O O O O O O O Si O O Si O Si O Si Si Si O O Si O Si Si O O O O O O O O O Si Si Si Si O O O O Si Si Si Si O O O O O O Si O Si Si Si O Si Si O O O Si O O O O O O O Hf O O Hf O O O Hf Hf O Hf O Hf Hf Hf Hf O Hf O O Hf O O O Hf Hf Hf O O O O O O O O O O O O Hf Hf O Hf Hf O O O Hf O O Hf O O O O O Hf O O O O O O Hf O O Hf O O O O Hf O O In Li In O Li O", "tags": "00000010100110011001011100111000000101111111001101010010101110101011111111121122221111221121212211222221111222121122121111112121212212212211222211111111", "positions_angstrom": [[5.554, 1.892, 6.018], [6.562, 4.452, 5.51], [10.26, 9.547, 7.456], [0.335, 1.472, 8.574], [4.855, 10.169, 7.383], [3.696, 0.195, 5.042], [9.853, 4.493, 12.33], [0.95, 10.071, 5.129], [1.888, 9.211, 12.275], [6.982, 8.707, 7.484], [5.445, 3.518, 6.312], [3.185, 7.194, 13.124], [4.334, 0.633, 11.272], [2.313, 3.588, 5.946], [0.058, 5.784, 7.721], [3.505, 7.314, 9.406], [1.836, 5.082, 11.995], [0.138, 5.9, 6.107], [1.889, 1.726, 8.178], [4.803, 7.5, 13.134], [4.656, 7.613, 8.288], [2.047, 7.087, 8.734], [1.752, 7.926, 13.256], [8.009, 3.744, 9.266], [2.177, 0.62, 5.502], [10.296, 10.442, 8.784], [7.274, 4.299, 12.176], [1.798, 1.225, 11.564], [8.798, 2.14, 11.565], [8.821, 9.131, 5.425], [3.919, 3.954, 5.854], [5.776, 3.847, 7.902], [0.394, 7.495, 5.757], [2.238, 0.575, 7.11], [6.264, 9.827, 5.242], [4.71, 9.585, 10.908], [7.304, 8.705, 5.87], [3.208, 1.726, 10.885], [0.958, 5.907, 9.028], [0.38, 7.072, 12.721], [8.946, 0.244, 9.728], [6.358, 5.622, 9.978], [3.49, 8.692, 10.278], [2.812, 4.709, 10.758], [7.601, 5.665, 5.952], [6.919, 4.729, 8.706], [8.735, 0.533, 11.376], [5.134, 8.863, 12.265], [7.612, 5.646, 7.575], [3.735, 5.984, 10.337], [9.173, 5.46, 5.506], [10.085, 10.292, 12.034], [2.057, 3.175, 7.493], [10.387, 9.056, 5.913], [0.874, 9.816, 9.849], [5.102, 0.3, 5.898], [6.839, 5.743, 11.533], [5.566, 8.991, 8.248], [1.775, 4.562, 9.5], [1.096, 10.266, 11.402], [8.597, 3.471, 12.596], [7.103, 7.134, 5.415], [5.576, 6.261, 12.442], [1.957, 2.213, 5.08], [0.322, 5.655, 11.84], [1.336, 4.87, 5.596], [5.849, 9.534, 9.751], [8.068, 6.797, 11.641], [3.532, 3.296, 11.146], [0.046, 6.213, 10.334], [2.974, 1.566, 9.313], [7.636, 10.188, 12.196], [5.016, 2.47, 16.318], [8.632, 1.302, 18.332], [10.356, 6.825, 16.325], [1.645, 6.812, 20.404], [5.334, 7.948, 14.558], [1.622, 1.35, 18.316], [8.645, 5.447, 21.879], [10.395, 4.147, 21.508], [5.147, 1.563, 20.407], [5.147, 5.444, 21.876], [10.385, 5.246, 17.74], [6.777, 3.507, 16.182], [1.616, 2.649, 16.678], [8.484, 7.695, 16.496], [6.893, 9.396, 21.506], [6.898, 4.151, 21.506], [6.886, 6.431, 16.332], [6.981, -0.033, 17.805], [6.894, 7.924, 20.114], [10.566, 3.918, 16.117], [1.644, 1.562, 20.408], [1.641, 4.047, 18.11], [1.644, 8.252, 21.929], [8.643, 0.194, 21.883], [5.12, 7.796, 16.653], [10.338, 0.157, 17.859], [10.393, 9.398, 21.507], [3.396, 2.673, 20.122], [10.395, 2.674, 20.12], [8.642, 8.253, 21.926], [5.148, 3.004, 21.933], [5.118, 9.278, 18.138], [3.482, 9.038, 16.259], [8.679, 4.035, 17.758], [5.129, 6.487, 18.264], [5.142, 0.194, 21.878], [10.395, 7.923, 20.116], [3.395, 7.925, 20.116], [10.464, 1.361, 16.26], [8.644, 6.812, 20.401], [3.425, 5.101, 17.799], [1.637, 6.56, 18.248], [5.144, 6.812, 20.402], [3.396, 4.147, 21.509], [3.353, 3.696, 16.154], [1.646, 5.443, 21.877], [7.658, 0.929, 16.089], [6.852, 4.993, 17.765], [6.781, 9.015, 16.379], [5.089, 3.951, 17.976], [1.786, 7.754, 16.539], [3.393, 6.504, 16.319], [8.646, 3.004, 21.933], [8.884, 9.263, 17.692], [10.392, 5.395, 19.921], [5.303, 0.998, 14.82], [8.645, 1.561, 20.408], [3.137, 1.199, 16.282], [1.644, 3.001, 21.936], [3.387, 0.146, 19.922], [8.629, 6.529, 18.25], [3.395, 5.396, 19.922], [10.391, 0.145, 19.923], [3.374, -0.117, 17.799], [5.144, 8.252, 21.93], [6.892, 0.146, 19.922], [8.737, 2.705, 16.115], [5.253, 1.281, 17.985], [1.642, 0.193, 21.881], [6.897, 5.396, 19.919], [6.898, 2.674, 20.119], [3.393, 9.399, 21.507], [8.637, 2.92, 14.089], [1.341, 8.418, 14.686], [6.896, -0.276, 14.522], [9.2, 2.58, 9.498], [8.817, 8.316, 12.657], [1.451, 9.354, 17.716], [3.712, -0.001, 14.94], [8.48, 8.702, 14.565]]}, "run_times": ["melt and quench of 2 cells with the learned potential PET-MAD, 64 runs (152 atoms): 3,425 to 6,943 s each on 4 vCPUs (AMD EPYC, Intel Xeon).", "r²SCAN relaxation, 128 runs (152 atoms): 103 to 882 s each on 16 vCPUs (AMD EPYC, Intel Xeon).", "HSE06 single point, 4 runs (152 atoms): 341 to 690 s each on 16 vCPUs (AMD EPYC, Intel Xeon)."]}